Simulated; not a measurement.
{"title": "Next cycle's ligand exchange, on α-cristobalite SiO₂(101) with 4.9 single silanols per nm²: first GeCl₄ binds at O–H and loses Cl as HCl; then H₂O replaces the grafted group's Cl with OH, releasing HCl (three times); and in this step ZrCl₄ binds at the grafted group's O–H and loses Cl as HCl", "sort": "next cycle's ligand exchange", "process": "Steps of this sort occur in a precursor's half-cycle of atomic layer deposition. These molecules and this surface are one of many combinations that were calculated for comparison, and need not be a working process.", "equation": "Ge–O–H* + ZrCl₄ → Ge–O–ZrCl₃* + HCl", "notation": "A star marks what is bound to the surface. The atoms before a grafted atom count the surface's hydrogens that its ligands have taken, and it may be bonded to more.", "surface": "α-cristobalite SiO₂(101) with 4.9 single silanols per nm², carrying the product of O–H* + GeCl₄ → O–GeCl₃* + HCl, and then of O–GeCl₃* + H₂O → O–GeCl₂(OH)* + HCl, and then of O–GeCl₂(OH)* + H₂O → O–GeCl(OH)₂* + HCl, and then of O–GeCl(OH)₂* + H₂O → O–Ge(OH)₃* + HCl. Its Ge atom is bonded to one O of the face's own", "molecules": ["GeCl₄, germanium tetrachloride", "H₂O, water", "ZrCl₄, zirconium tetrachloride", "HCl, hydrogen chloride"], "series": [{"series": "on α-cristobalite SiO₂(101) with 4.9 single silanols per nm²: first GeCl₄ binds at O–H and loses Cl as HCl; then H₂O replaces the grafted group's Cl with OH, releasing HCl (three times); and in this step MCl₄ binds at the grafted group's O–H and loses Cl as HCl", "what_changes": "the central atom M", "here": "Zr"}, {"series": "on α-cristobalite SiO₂(101) with 4.9 single silanols per nm²: first GeCl₄ binds at O–H and loses Cl as HCl; then H₂O replaces the grafted group's Cl with OH, releasing HCl (three times); and in this step ZrL₄ binds at the grafted group's O–H and loses L as HL", "what_changes": "the ligand L", "here": "Cl"}, {"series": "on α-cristobalite SiO₂(101) with 4.9 single silanols per nm², at a grafted M–OH: ZrCl₄ binds at O–H and loses Cl as HCl", "what_changes": "the hydroxide or amide that is grafted beneath", "here": "Ge(OH)₃"}], "method": {"slab": "The slab was cut from the bulk crystal, with two sheets of tetrahedra. Its lowest layers are held at the bulk's places, and their cut bonds are capped with H. Its top was annealed with the learned potential PET-MAD-S 1.6, and r²SCAN+rVV10 then chose among several forms. The cell has r²SCAN+rVV10's own lattice constants. For this record DFT relaxed all but the 40 held atoms of the slab's 118 (GeSi₃₂H₁₈O₆₇), in a periodic cell of 12.86 by 12.86 Å at 99° (1.63 nm²) that is 27.5 Å high. Any DFT that went into making the slab beforehand, as for its lattice constants, was done in our DFT code, another plane-wave PAW code.", "dft": "Plane-wave PAW DFT in VASP 6.6.1, with a cutoff of 500 eV, the Γ point alone, Gaussian smearing of 0.01 eV and a dipole correction. Each gas is one molecule in a box, at the same cutoff. The PAW datasets are VASP's Cl_h, Ge_d, H_GW, O_GW_new, Si and Zr_sv_GW, whose projectors are applied in real space on slabs. Structures were converged on r²SCAN+rVV10's own forces, to 0.03 eV/Å unless a doubt says otherwise, by our optimiser, in which a learned potential only chooses the next point. Each energy is then a single point from a fresh start, with its total moment held at a whole number. Where a closed shell on a slab had orbitals that polarise easily, or a narrow gap, a start with opposed moments was tried too, and a triplet if that won, if the gap was narrow or, in r²SCAN+rVV10, if one atom had filled and empty levels close together. A molecule with a small gap was tried at other total moments. Other methods began from r²SCAN+rVV10's moments, and on a slab kept an open shell's total. The lowest state is given, and that search can miss a lower one. The values in HSE06-D3(BJ), rev-vdW-DF2 and RPBE are such single points on r²SCAN+rVV10's structures, and not those methods' own minima or saddles. RPBE has no dispersion term, so can put a state that dispersion binds, as it does a large adsorbed molecule, far too high. Short launches in RPBE start each run, seed its spins, and print the charges of r²SCAN+rVV10's orbitals, which they then hold still. Their energies and forces, of which VASP can warn, aren't used.", "search": "Paths were searched with the potential PET-MAD (PET-MAD-S 1.6, learned from r²SCAN without spin), with D3(BJ) added. From 8 choices of reacting atoms it relaxed 224 poses with the bonds half made, tried to climb from 32 of them to saddles, and drove the bonds from 20 other starts, and found 23 paths, repeats included. The choices were of these sorts: at an OH bonded to one Ge, with that group's own hydrogen; at an OH bonded to one Ge, with the proton of a neighbour, an OH bonded to one Ge. A second learned potential made 182 further searches for saddles and relaxed 200 poses of the adsorbed gas. The path that is given began as the second potential's proposal. 6 of the lowest paths were then tried in DFT. The record gives one that runs downhill from the gas if there is one, and otherwise the lowest, preferring those without side reactions. Each saddle has a negative curvature in DFT, and was followed down on both sides. A lower path, or another reaction altogether, may exist. Any barrier between the gas and the path's start wasn't searched for in DFT.", "clusters": "A value “on a cluster” is the slab's in HSE06-D3(BJ), plus the named method's less HSE06-D3(BJ)'s on H12Cl4GeO4Si2Zr, which is cut from each structure around the reacting atoms, with H on its 8 cut bonds. A gas is its own cluster. Those runs are PySCF's, all-electron and scalar-relativistic (X2C), with density fitting and no counterpoise correction. The functionals are in x2c-TZVPPall with added diffuse functions, and the VV10 and rVV10 terms are evaluated on densities that were converged without them. Whatever the cluster leaves out, such as most of a molecule's binding by dispersion, stays the hybrid's. As a test of the cut, the change from r²SCAN+rVV10 to HSE06-D3(BJ) in the barrier differs by 0.00 eV between cluster and slab, or 0% of that value. In six other cases, ωB97M-V's values on a cluster lay a mean 0.07 eV (6%) from its values on the whole slab in our DFT code, mostly binding more, and 0.19 eV (25%) for one adsorption.", "zero_point_terms": "They are harmonic, from the vibrations of 8 atoms at and around the reacting bonds, with all the others held. Each is for r²SCAN+rVV10's own states, and needn't suit a method whose value is between others. DFT's are from central differences of 0.03 Å, which soften the turning of an X–H, so that a free H₂'s or HF's reads up to about 200i cm⁻¹. "}, "known_errors": ["This sort of step missed our check against measurements. Against 4 measured apparent activation energies, of silanes with silica's OH and of water with Al–CH₃, with zero-point terms added, r²SCAN+rVV10 was off by 0.27 eV on average (31% of their mean size), and too low in 2. On the same structures the error was 0.26 eV (30%) in HSE06-D3(BJ), 0.28 eV (33%) in rev-vdW-DF2, 0.48 eV (56%) in RPBE. Of 5 differences over 0.3 eV between those cases, r²SCAN+rVV10 had the right sign in 3, and was off by 0.45 eV (55%) on average. One reference was measured in supercritical CO₂, and one is our slope through two measured rates. No barrier of a metal precursor, or on a nitride, was checked. As a rough test of energies, one molecule's ligand exchanges in r²SCAN+rVV10 released this share of a whole cycle's measured heat, which includes the film's condensation: 72% for Al₂O₃. These checks, and any counts of repeated searches, are from calculations in our DFT code, another code. On our DFT code's structures for 81 cases, VASP's barriers and energies differed from that code's by a mean 0.016 eV in r²SCAN+rVV10 (1.4% of their mean size), by 0.009 eV or less in HSE06-D3(BJ) and RPBE (under 1%), and by 0.031 eV in rev-vdW-DF2 (3%). In the 38 quickest of 64 cases that were repeated whole, r²SCAN+rVV10's values differed by a median 0.013 eV (1%). But three of those searches ended with another path or site, and had values up to fourfold, or 1.5 eV, apart.", "In 97 random steps of this kind, searched with one potential, a second search with twice the tries found a path more than 0.1 eV lower, or one with no barrier, in 16, where barriers averaged 0.9 eV. Three slower ones hadn't ended, and neither search can find a mechanism that wasn't among its routes.", "In our DFT code, a finer k-mesh moved barriers and reaction energies by under 0.01 eV on average (under 1%), and by 0.17 eV at most.", "Energies are electronic ones, extrapolated to no smearing, with no zero-point, thermal or entropy terms and no spin–orbit coupling. They hold for this slab and coverage, and the slab's size wasn't varied for this case."], "doubts": ["Some of these results are doubtful; see the notes after them."], "reacting_bonds": {"site_and_mechanism": "at an OH bonded to one Ge, with that group's own hydrogen", "bonds_to_form": ["H114–Cl121", "Zr119–O113"], "bonds_to_break": ["O113–H114"], "bonds_free_to_break_or_stay": ["Zr119–Cl121"]}, "outcome": "One saddle was found on the path. The path's largest rise is from the adsorbed complex to the products apart.", "values": [{"quantity": "barrier", "definition": "The energy of the saddle less that of the adsorbed complex. The path itself starts 0.11 eV above the latter, and no barrier between those two was calculated.", "eV": {"r²SCAN+rVV10": 1.01, "HSE06-D3(BJ)": 1.05, "rev-vdW-DF2": 0.94, "RPBE": 0.74, "ωB97M-V on a cluster": 1.13}, "agreement": "The slab's 3 methods with dispersion span 0.11 eV, or 11% of r²SCAN+rVV10's value.", "zero_point_term_to_add_eV": {"r²SCAN+rVV10": -0.13}}, {"quantity": "saddle's energy from the gas", "definition": "The energy of the saddle less that of the reactants apart. It's negative where the saddle lies below the gas's level.", "eV": {"r²SCAN+rVV10": -0.56, "HSE06-D3(BJ)": -0.54, "rev-vdW-DF2": -0.42, "RPBE": 0.69, "ωB97M-V on a cluster": -0.64}, "agreement": "The slab's 3 methods with dispersion agree on the sign, and span 0.14 eV, or 25% of r²SCAN+rVV10's value. RPBE, without dispersion, has the opposite sign to r²SCAN+rVV10.", "zero_point_term_to_add_eV": {"r²SCAN+rVV10": -0.12}}, {"quantity": "reverse barrier", "definition": "The energy of the saddle less that of the path's end.", "eV": {"r²SCAN+rVV10": 0.23, "HSE06-D3(BJ)": 0.27, "rev-vdW-DF2": 0.23, "RPBE": 0.27, "ωB97M-V on a cluster": 0.35}, "agreement": "The slab's 3 methods with dispersion span 0.04 eV, or 17% of r²SCAN+rVV10's value.", "zero_point_term_to_add_eV": {"r²SCAN+rVV10": -0.06}}, {"quantity": "largest rise", "definition": "Each method's own largest rise from one state to a later one, between the reactants and the products, among the states that it calculated. In r²SCAN+rVV10 it's from the adsorbed complex to the products apart.", "eV": {"r²SCAN+rVV10": 1.32, "HSE06-D3(BJ)": 1.23, "rev-vdW-DF2": 1.16, "RPBE": 0.74, "ωB97M-V on a cluster": 1.28}, "agreement": "The slab's 3 methods with dispersion span 0.16 eV, or 12% of r²SCAN+rVV10's value.", "zero_point_term_to_add_eV": {"r²SCAN+rVV10": -0.13}}, {"quantity": "adsorption energy", "definition": "The energy of the adsorbed complex less that of the reactants apart. It's negative where the gas binds, before it reacts. Only places near the reacting sites were searched.", "eV": {"r²SCAN+rVV10": -1.57, "HSE06-D3(BJ)": -1.59, "rev-vdW-DF2": -1.36, "RPBE": -0.05, "ωB97M-V on a cluster": -1.77}, "agreement": "The slab's 3 methods with dispersion agree on the sign, and span 0.23 eV, or 15% of r²SCAN+rVV10's value. RPBE, without dispersion, has the same sign as r²SCAN+rVV10.", "zero_point_term_to_add_eV": {"r²SCAN+rVV10": 0.0}}, {"quantity": "reaction energy", "definition": "The energy of the products apart less that of the reactants apart. It's negative where the step releases energy. The surface after was relaxed from this path's end, and may not be in its lowest form.", "eV": {"r²SCAN+rVV10": -0.25, "HSE06-D3(BJ)": -0.35, "rev-vdW-DF2": -0.2, "RPBE": 0.25, "ωB97M-V on a cluster": -0.49}, "agreement": "The slab's 3 methods with dispersion agree on the sign, and span 0.15 eV, or 60% of r²SCAN+rVV10's value. RPBE, without dispersion, has the opposite sign to r²SCAN+rVV10.", "zero_point_term_to_add_eV": {"r²SCAN+rVV10": -0.13}}, {"quantity": "reaction energy to the lowest product found", "definition": "The same equation's energy, to the lowest product of a separate search over sites and conformers, which a learned potential proposed and DFT relaxed. No path to that product was calculated. This case's series take this value. Its route or site, before it relaxed: at an OH bonded to one Ge, with that group's own hydrogen. In it O113 is bonded to Ge112 and Zr119; Zr119 is bonded to O113, O105, Cl121, Cl123 and Cl122. It's the lower of the two in r²SCAN+rVV10, but in RPBE the product of the plain reaction energy lies lower.", "eV": {"r²SCAN+rVV10": -0.61, "HSE06-D3(BJ)": -0.65, "rev-vdW-DF2": -0.5, "RPBE": 0.39}, "agreement": "The slab's 3 methods with dispersion agree on the sign, and span 0.15 eV, or 25% of r²SCAN+rVV10's value. RPBE, without dispersion, has the opposite sign to r²SCAN+rVV10."}, {"quantity": "reaction energy before anything leaves", "definition": "The energy of the path's end less that of the reactants apart.", "eV": {"r²SCAN+rVV10": -0.79, "HSE06-D3(BJ)": -0.81, "rev-vdW-DF2": -0.65, "RPBE": 0.42, "ωB97M-V on a cluster": -0.99}, "agreement": "The slab's 3 methods with dispersion agree on the sign, and span 0.16 eV, or 20% of r²SCAN+rVV10's value. RPBE, without dispersion, has the opposite sign to r²SCAN+rVV10.", "zero_point_term_to_add_eV": {"r²SCAN+rVV10": -0.07}}, {"quantity": "desorption energy of what leaves", "definition": "The energy of the products apart less that of the path's end. It includes the surface's relaxation afterwards, and no barrier to it was searched for.", "eV": {"r²SCAN+rVV10": 0.54, "HSE06-D3(BJ)": 0.46, "rev-vdW-DF2": 0.45, "RPBE": -0.17, "ωB97M-V on a cluster": 0.5}, "agreement": "The slab's 3 methods with dispersion agree on the sign, and span 0.09 eV, or 17% of r²SCAN+rVV10's value. RPBE, without dispersion, has the opposite sign to r²SCAN+rVV10.", "zero_point_term_to_add_eV": {"r²SCAN+rVV10": -0.06}}], "rate_constants": {"about": "log₁₀ of rates in s⁻¹ over one saddle at one site, by harmonic transition-state theory. Each takes its method's energies, and r²SCAN+rVV10's quantum vibrations of the atoms that the zero-point terms cover, with those under 50 cm⁻¹ raised to that. The spread is that of the methods with dispersion. It isn't the whole error, since tunnelling, other paths, anharmonic motion and the other atoms' entropy are left out. None is given where a barrier is too low for the theory, or from a molecule that the method binds by under 3kT. They haven't been checked against measurements, and aren't rates of growth or etching.", "tables": [{"of": "From the adsorbed complex over the saddle. The molecule can desorb instead, so this doesn't rank gases by how readily they react. The products lie above this saddle, so the whole step can be far slower.", "rates": [{"celsius": 100, "log10_per_second": {"r²SCAN+rVV10": 0.7, "HSE06-D3(BJ)": 0.2, "rev-vdW-DF2": 1.7, "RPBE": null, "ωB97M-V on a cluster": -0.9}, "spread_in_decades": 2.6}, {"celsius": 200, "log10_per_second": {"r²SCAN+rVV10": 3.2, "HSE06-D3(BJ)": 2.8, "rev-vdW-DF2": 4.0, "RPBE": null, "ωB97M-V on a cluster": 2.0}, "spread_in_decades": 2.0}, {"celsius": 300, "log10_per_second": {"r²SCAN+rVV10": 4.9, "HSE06-D3(BJ)": 4.5, "rev-vdW-DF2": 5.5, "RPBE": null, "ωB97M-V on a cluster": 3.8}, "spread_in_decades": 1.7}, {"celsius": 400, "log10_per_second": {"r²SCAN+rVV10": 6.0, "HSE06-D3(BJ)": 5.7, "rev-vdW-DF2": 6.6, "RPBE": null, "ωB97M-V on a cluster": 5.1}, "spread_in_decades": 1.5}]}, {"of": "Backwards from the path's end over the saddle. The molecule can desorb instead, so this doesn't rank gases by how readily they react.", "rates": [{"celsius": 100, "log10_per_second": {"r²SCAN+rVV10": 10.0, "HSE06-D3(BJ)": 9.5, "rev-vdW-DF2": 10.1, "RPBE": null, "ωB97M-V on a cluster": 8.4}, "spread_in_decades": 1.7}, {"celsius": 200, "log10_per_second": {"r²SCAN+rVV10": 10.6, "HSE06-D3(BJ)": 10.1, "rev-vdW-DF2": 10.6, "RPBE": null, "ωB97M-V on a cluster": 9.3}, "spread_in_decades": 1.3}, {"celsius": 300, "log10_per_second": {"r²SCAN+rVV10": 10.9, "HSE06-D3(BJ)": 10.6, "rev-vdW-DF2": 11.0, "RPBE": null, "ωB97M-V on a cluster": 9.9}, "spread_in_decades": 1.1}, {"celsius": 400, "log10_per_second": {"r²SCAN+rVV10": 11.2, "HSE06-D3(BJ)": 10.9, "rev-vdW-DF2": 11.2, "RPBE": null, "ωB97M-V on a cluster": 10.3}, "spread_in_decades": 0.9}]}]}, "notes": ["HSE06-D3(BJ)'s exact exchange is on VASP's coarser grid (PRECFOCK = Fast). "], "states": {"about": "All of these are r²SCAN+rVV10's, unless a key names another method. An atom's number is its place in the cell, and a bonded neighbour is any atom within about 1.3 times the sum of the covalent radii, which at a saddle can be a mere contact. Energies count from the surface before the step, with any arriving gas far away. An imaginary wavenumber is from DFT's curvature along a direction that the optimiser's model gave, so its size is roughly a lower limit. Stiff vibrations are the harmonic ones above 1300 cm⁻¹, of the atoms around the reacting bonds alone. A slab's gap and edges are those of the whole thin slab at its k-points, surface states and underside included, so they aren't the material's own. Where a molecule has no bound empty level, its LUMO is a state of its box. The dipole is the whole cell's, and is positive where its positive end is on top. Bader's charges are from VASP's smooth valence density, in basins that critic2 found, and in tests lay up to 0.23 e from those of our DFT code (about 6% of Si's, and 10% of H's). ", "in_order": [{"state": "the surface before the step", "is": "a minimum", "lengths_Å": {"O113–H114": 0.98}, "stiff_vibrations_per_cm": [3507], "bonded_neighbours_Å": {"O113": "H114 0.98, Ge112 1.77", "H114": "O113 0.98"}, "bader_charges_e": {"O113": -1.32, "H114": 0.7}, "gap_eV": {"r²SCAN+rVV10": 6.47, "HSE06-D3(BJ)": 7.57}, "band_edges_from_the_vacuum_eV": {"r²SCAN+rVV10": {"highest_filled": -8.07, "lowest_empty": -1.61}, "HSE06-D3(BJ)": {"highest_filled": -9.0, "lowest_empty": -1.44}}, "dipole_e_Å": 0.05}, {"state": "the arriving gas", "is": "a molecule of ZrCl₄", "lengths_Å": {"Zr119–Cl121": 2.32}, "bonded_neighbours_Å": {"Zr119": "Cl122 2.32, Cl121 2.32, Cl120 2.32, Cl123 2.32", "Cl121": "Zr119 2.32"}, "bader_charges_e": {"Zr119": 2.34, "Cl121": -0.59}, "homo_lumo_gap_eV": {"r²SCAN+rVV10": 5.3, "HSE06-D3(BJ)": 6.2}}, {"state": "the adsorbed complex", "is": "a minimum off the path, the lowest that was found with the gas whole, which may lie at another site", "energy_eV": -1.57, "lengths_Å": {"Zr119–Cl121": 2.51, "Zr119–O117": 2.24, "Zr119–O100": 2.35}, "stiff_vibrations_per_cm": [3764], "bonded_neighbours_Å": {"O100": "H104 0.98, Si76 1.67, Zr119 2.35", "O117": "H118 1.00, Ge112 1.81, Zr119 2.24", "Zr119": "O117 2.24, O100 2.35, Cl122 2.33, Cl120 2.39, Cl123 2.42, Cl121 2.51", "Cl121": "Zr119 2.51"}, "bader_charges_e": {"O100": -1.5, "O117": -1.37, "Zr119": 2.48, "Cl121": -0.68, "sum over the atoms from the gas": -0.04}, "gap_eV": {"r²SCAN+rVV10": 4.63, "HSE06-D3(BJ)": 5.55}, "dipole_e_Å": -0.7, "other_bonds_since_the_reactants": "O100–Zr119 and O117–Zr119 formed"}, {"state": "the path's start", "is": "a minimum", "energy_eV": -1.46, "lengths_Å": {"H114–Cl121": 2.64, "Zr119–O113": 2.32, "O113–H114": 0.99, "Zr119–Cl121": 2.4}, "other_bonds_since_the_reactants": "O105–Zr119 formed"}, {"state": "the saddle", "is": "a saddle", "energy_eV": -0.56, "lengths_Å": {"H114–Cl121": 1.4, "Zr119–O113": 2.08, "O113–H114": 1.5, "Zr119–Cl121": 2.72}, "angles_deg": {"O113–H114–Cl121": 139, "Zr119–Cl121–H114": 66, "H114–O113–Zr119": 88, "Cl121–Zr119–O113": 67}, "imaginary_wavenumber_per_cm": 398, "stiff_vibrations_per_cm": [1712], "bonded_neighbours_Å": {"O113": "Ge112 1.74, Zr119 2.08", "H114": "Cl121 1.40", "Zr119": "O113 2.08, O105 2.37, Cl120 2.34, Cl122 2.38, Cl123 2.39, Cl121 2.72", "Cl121": "H114 1.40, Zr119 2.72"}, "bader_charges_e": {"O113": -1.27, "H114": 0.5, "Zr119": 2.49, "Cl121": -0.49}, "gap_eV": {"r²SCAN+rVV10": 4.56, "HSE06-D3(BJ)": 5.51}, "dipole_e_Å": -0.39, "other_bonds_since_the_reactants": "O105–Zr119 formed"}, {"state": "the path's end", "is": "a minimum", "energy_eV": -0.79, "lengths_Å": {"H114–Cl121": 1.33, "Zr119–O113": 1.98, "O113–H114": 2.57, "Zr119–Cl121": 2.81}, "stiff_vibrations_per_cm": [2251], "bonded_neighbours_Å": {"O113": "Ge112 1.72, Zr119 1.98", "H114": "Cl121 1.33", "Zr119": "O113 1.98, O105 2.41, Cl120 2.35, Cl123 2.39, Cl122 2.41, Cl121 2.81", "Cl121": "H114 1.33, Zr119 2.81"}, "bader_charges_e": {"O113": -1.27, "H114": 0.45, "Zr119": 2.5, "Cl121": -0.43}, "gap_eV": {"r²SCAN+rVV10": 4.53, "HSE06-D3(BJ)": 5.49}, "dipole_e_Å": -0.54, "other_bonds_since_the_reactants": "O105–Zr119 formed"}, {"state": "the surface after the step", "is": "a minimum", "lengths_Å": {"Zr119–O113": 1.93}, "bonded_neighbours_Å": {"O113": "Ge112 1.73, Zr119 1.93", "Zr119": "O113 1.93, O105 2.36, Cl120 2.36, Cl122 2.37, Cl123 2.39"}, "bader_charges_e": {"O113": -1.25, "Zr119": 2.48}, "gap_eV": {"r²SCAN+rVV10": 4.87, "HSE06-D3(BJ)": 5.8}, "band_edges_from_the_vacuum_eV": {"r²SCAN+rVV10": {"highest_filled": -7.83, "lowest_empty": -2.97}, "HSE06-D3(BJ)": {"highest_filled": -8.45, "lowest_empty": -2.66}}, "dipole_e_Å": -0.31, "other_bonds_since_the_reactants": "O105–Zr119 formed"}, {"state": "the leaving gas", "is": "a molecule of HCl", "lengths_Å": {"H114–Cl121": 1.28}, "stiff_vibrations_per_cm": [2977], "bonded_neighbours_Å": {"H114": "Cl121 1.28", "Cl121": "H114 1.28"}, "bader_charges_e": {"H114": 0.3, "Cl121": -0.3}, "homo_lumo_gap_eV": {"r²SCAN+rVV10": 7.79, "HSE06-D3(BJ)": 8.3}}]}, "structures": {"about": "Positions in Å of the reacting groups and the atoms that hold them, with the vacuum along +z. The slab is periodic in its plane, so two bonded atoms may be printed a cell apart. The minima and saddles are r²SCAN+rVV10's.", "the path's start": "O105 4.87 11.55 14.23; Ge112 1.03 11.74 15.44; O113 2.47 12.76 15.74; H114 2.34 13.62 15.28; Zr119 4.67 12.43 16.41; Cl120 4.12 13.13 18.58; Cl121 4.81 14.54 15.27; Cl122 6.97 11.99 16.66; Cl123 3.87 10.10 16.62", "the saddle": "O105 4.87 11.42 14.18; Ge112 1.22 11.72 15.42; O113 2.71 12.54 15.80; H114 3.24 13.86 15.32; Zr119 4.63 12.09 16.44; Cl120 4.32 12.82 18.65; Cl121 4.46 14.55 15.28; Cl122 7.00 12.32 16.31; Cl123 4.20 9.76 16.71", "the path's end": "O105 4.86 11.47 14.21; Ge112 1.16 11.65 15.42; O113 2.65 12.39 15.87; H114 3.03 14.75 14.95; Zr119 4.53 12.24 16.46; Cl120 4.22 13.03 18.65; Cl121 4.33 14.76 15.25; Cl122 6.87 12.78 16.22; Cl123 4.46 9.88 16.84"}, "notes_on_the_results": {"doubts": ["Another proposed path, which might be lower, came to nothing in DFT. It reacted in another way first."]}, "run_times": ["search for the lowest product with the learned potential PET-MAD and D3(BJ), 5 runs (117 to 123 atoms): 307 to 731 s each on 16 vCPUs (AMD EPYC, Intel Xeon).", "first guesses at the step's saddles with the learned potential PET-MAD and D3(BJ), 5 runs (117 to 123 atoms): 321 to 588 s each on 16 vCPUs (AMD EPYC, Intel Xeon).", "relaxations with a learned potential, and not DFT, 6 runs (115 to 123 atoms): 29 to 68 s each on one shared H100.", "checks of the proposed structures with the learned potential PET-MAD and D3(BJ), 6 runs (117 to 123 atoms): 31 to 503 s each on 8 vCPUs (AMD EPYC, Intel Xeon).", "search for the step's paths with the learned potential PET-MAD and D3(BJ) (123 atoms): 6,192 s on 16 vCPUs (AMD EPYC).", "searches for saddles and their ends with a learned potential, and not DFT, 3 runs (123 atoms): 40 to 438 s each on one shared H100.", "single points of a molecule or a capped cluster in HSE06-D3(BJ), ωB97M-V, r²SCAN+rVV10, in a triple-zeta basis, in PySCF, 3 runs (2 to 19 atoms): 7 to 123 s each on 8 vCPUs (AMD EPYC).", "single points of a molecule or a capped cluster in HSE06-D3(BJ), ωB97M-V, r²SCAN+rVV10, in a triple-zeta basis, in PySCF, 4 runs (22 to 24 atoms): 258 to 554 s each on 16 vCPUs (AMD EPYC, Intel Xeon)."]}